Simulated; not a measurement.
{"formula": "Sr3LuCrO6", "space_group": "R-3c", "property": "magnetic ordering temperature, exchange couplings and magnons", "method": {"name": "r²SCAN+U (U = 1 eV on Cr) fit to collinear orders' energies, with a classical Monte Carlo", "program": "The DFT code and UppASD 6.0.2", "known_error": "On oxides and fluorides with a U it was mostly too low, and came within a quarter of the measured ordering temperature for 7 of 9 in our first test but only 1 of 11 in a second, where it gave 0.1 to 2 times the measured one, and it was far too high for a ferromagnetic iodide."}, "notes": ["These values belong to the calculated collinear order, which may well not be the real one, and another order would have others.", "The couplings are from the energies of collinear orders, with the relaxed crystal held. 11 runs were made, in cells of up to 44 atoms. The k-meshes have 16 to 32 points.", "The magnons are from linear spin-wave theory without anisotropy.", "The Curie–Weiss temperature is much rougher than an ordering temperature, and can have the wrong sign where couplings compete.", "A coupling's neighbours are the number of such pairs that an atom of its first site has, on average.", "With the same couplings, quantum spins S would have mean-field and Curie–Weiss temperatures (S + 1)/S times as large as these classical ones.", "With a U the couplings and magnons may still be too strong. Classical spins order too low, which can hide that in the temperature.", "The remaining notes are on the crystal's structure and ground state.", "In our tests on oxides, the gap in r²SCAN with a U missed measured ones by 0.5 eV on average, and was about as often too wide as too narrow.", "r²SCAN+U can choose the wrong magnetic order, or give one to a crystal that really has none."], "structure": {"cell": {"a": 9.746, "c": 11.172}, "sites": [["Sr", "18e", 0.366, 0, 0.25], ["Lu", "6a", 0, 0, 0.25], ["Cr", "6b", 0, 0, 0], ["O", "36f", 0.0201, 0.1729, 0.3885]], "relaxed_in": "r²SCAN+U (U = 1 eV on Cr)", "starting_structure": "a guess, made by putting other elements into another crystal's structure, and relaxing or resizing it with learned potentials"}, "values": {"neel_temperature_K": 9.2, "mean_field_temperature_K": 25, "curie_weiss_temperature_K": -29, "model_keeps_the_order": true, "magnon_bandwidth_meV": 4.5, "fastest_magnon_speed_km_per_s": 3.6, "slowest_magnon_speed_km_per_s": 0.74, "mean_spins_with_what_they_induce_μB": {"Cr": 3.0}, "chief_couplings": [{"pair": "Cr–Cr", "distance_Å": 5.59, "neighbours": 2, "spins": "opposed", "J_meV": -3.02}, {"pair": "Cr–Cr", "distance_Å": 5.93, "neighbours": 6, "spins": "opposed", "J_meV": -0.16}, {"pair": "Cr–Cr", "distance_Å": 6.75, "neighbours": 6, "spins": "parallel", "J_meV": -0.08}]}, "ground_state": {"method": "r²SCAN+U", "program": "dft", "energy_above_hull_meV_per_atom": 0, "magnetic_order": "antiferromagnetic"}, "notes_on_the_results": {"notes": ["They are fitted to E = −Σ J e·e over pairs of unit vectors, so a positive J favours parallel spins. There are 4 couplings, out to 9.3 Å, which take in those of longer bonds. Of the couplings, 1 is too small to tell from none, and taken as none. The fit misses the energies by 0.01 meV per spin, where those energies span 7.0 meV per spin.", "All of one atom's couplings add up to: Cr +6.53 meV. In such a sum each counts as positive where it favours this order. In the model, parallel spins lie 7.0 meV per spin above this order, with the structure held.", "In the model this order is stable against every small turn, so no spiral, canting or other order lies lower."]}, "run_times": {"this_property": ["r²SCAN+U single point, 4 runs (spin-polarised): from 14 s (22 atoms, 32 k-points) to 43 s (44 atoms, 16 k-points) on 4 vCPUs (Intel Xeon), summing to 1.9 min.", "r²SCAN+U single point, 7 runs (44 atoms, 16 k-points, spin-polarised): 9 to 22 s each on 16 vCPUs, summing to 1.7 min.", "UppASD, classical Heisenberg Monte Carlo temperature scan with the model's ground state and spin waves (2 spins and 14 couplings per cell, supercells of some thousands of spins): 15 s on 16 vCPUs (Intel Xeon).", "Together these used 39 vCPU-minutes."]}}